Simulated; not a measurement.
{"formula": "MnPtSnO6", "space_group": "P4_2nm", "property": "phonon spectrum", "method": {"name": "harmonic phonons by finite displacements in r²SCAN+U", "program": "The DFT code for the forces and phonopy 4.13 for the interpolation, with our own scripts for the force constants and sums", "known_error": "In our tests of r²SCAN on magnetic insulators, mostly with a U, the highest optical frequency at Γ, without any longitudinal shift, was typically 1% from the measured one and at worst 35% (17 crystals), and the entropy, which lacks the spins' part, up to 22% too low (4)."}, "notes": ["The force constants are from frozen waves at 8 distinct wavevectors, on a superlattice that is at least 9 Å across.", "Its magnetic state has less symmetry than its space group, as has any distortion that comes with it, which can split modes, and where it makes two kinds of one named point, the softer is listed.", "The LO–TO splitting is from Born charges and ε∞ found by perturbation theory with PBEsol+U, on the crystal as relaxed in PBEsol+U, with a U of 3.9 eV on Mn, so the longitudinal modes and the highest frequency are less sure than the rest.", "On a superlattice under 10 Å across the displacements may be off by 5% or more, since it has few of the long waves on which they rest.", "The sums over the modes are given whether or not the crystal survives to each temperature, and leave out anharmonicity, thermal expansion and the spins' part.", "An instability between the calculated wavevectors could be missed, as could a weak one to a uniform strain.", "The Debye temperature is that of a Debye spectrum with the same mean frequency, and can lie far from the usual one, which rests on the sound waves.", "The dispersion's lines are in the reciprocal axes of the conventional cell, and run from Γ up to the wave that doubles the primitive cell. A point with * is interpolated, which is least sure for the lowest branches, and can make a real mode imaginary. At ζ = 0 the longitudinal modes have their shift for that direction. On a superlattice under 10 Å across, a low mode with * can be off by half or more, as one was in our test of HfVGe. The moments make some equivalent directions unlike. Each line is only one of those, and its indices don't say which.", "The values leave out spin–orbit coupling.", "The remaining notes are on the crystal's structure and ground state.", "In our tests on oxides, the gap in r²SCAN with a U missed measured ones by 0.5 eV on average, and was about as often too wide as too narrow.", "r²SCAN+U can choose the wrong magnetic order, or give one to a crystal that really has none."], "structure": {"cell": {"a": 4.567, "c": 9.283}, "sites": [["Mn", "2a", 0, 0, 0], ["Pt", "2a", 0, 0, 0.3345], ["Sn", "2a", 0, 0, 0.6676], ["O", "4c", 0.1839, 0.1839, 0.1597], ["O", "4c", 0.1915, 0.1915, 0.8413], ["O", "4c", 0.202, 0.202, 0.4993]], "relaxed_in": "r²SCAN+U (U = 1.7 eV on Mn)", "starting_structure": "a calculated one from the Alexandria database"}, "values": {"has_imaginary_modes": false, "highest_frequency_cm-1": 790, "optical_frequencies_at_gamma_cm-1": [67, 116, 116, 146, 146, 174, 185, 185, 190, 225, 225, 231, 240, 264, 267, 268, 275, 275, 296, 313, 313, 326, 326, 330, 331, 341, 361, 492, 492, 530, 530, 558, 577, 581, 582, 588, 603, 603, 609, 609, 615, 631, 662, 675, 679, 679, 692, 752, 755, 774, 779], "frequencies_at_zone_boundary_cm-1": {"Z": [63, 63, 69, 69, 129, 129, 134, 134, 161, 161, 192, 192, 219, 219, 229, 229, 262, 262, 275, 275, 277, 277, 311, 311, 330, 330, 337, 337, 360, 360, 494, 494, 530, 530, 575, 575, 582, 582, 603, 603, 616, 616, 617, 617, 671, 671, 677, 677, 689, 689, 755, 755, 776, 776], "M": [100, 100, 115, 115, 132, 132, 165, 165, 184, 184, 196, 196, 214, 214, 226, 226, 249, 249, 260, 260, 260, 260, 294, 294, 341, 341, 351, 351, 359, 359, 504, 504, 537, 537, 564, 564, 586, 586, 588, 588, 607, 607, 609, 609, 621, 621, 680, 680, 715, 715, 747, 747, 776, 776], "A": [103, 103, 114, 114, 148, 148, 159, 179, 188, 200, 200, 201, 206, 220, 225, 225, 226, 227, 251, 251, 254, 264, 282, 282, 341, 342, 360, 365, 368, 369, 504, 504, 537, 537, 550, 570, 579, 579, 581, 600, 604, 604, 618, 619, 620, 623, 678, 678, 712, 719, 747, 749, 774, 777], "X": [119, 119, 140, 140, 153, 153, 158, 158, 173, 173, 182, 182, 199, 200, 225, 225, 249, 249, 271, 272, 278, 278, 292, 293, 321, 322, 353, 353, 361, 361, 514, 515, 552, 552, 554, 554, 576, 576, 604, 604, 618, 618, 641, 641, 656, 656, 698, 698, 723, 723, 731, 731, 766, 766], "R": [121, 121, 145, 145, 151, 151, 156, 156, 175, 175, 184, 184, 210, 210, 232, 232, 242, 242, 259, 259, 268, 268, 291, 291, 325, 325, 346, 346, 372, 372, 516, 516, 546, 546, 563, 563, 580, 580, 602, 602, 617, 617, 643, 643, 651, 651, 700, 700, 720, 720, 741, 741, 757, 757]}, "dispersion_cm-1": {"(ζ, 0, 0)": {"ζ = 0": [0, 0, 0, 67, 116, 116, 146, 146, 174, 185, 190, 193, 225, 229, 231, 240, 264, 268, 272, 275, 275, 296, 313, 316, 326, 330, 331, 341, 345, 361, 492, 496, 530, 534, 558, 577, 581, 581, 588, 603, 604, 609, 615, 631, 634, 662, 675, 679, 692, 716, 752, 755, 774, 779], "ζ = 1/4*": [66, 91, 92, 120, 124, 140, 147, 158, 161, 184, 184, 191, 210, 218, 235, 236, 250, 265, 266, 274, 278, 298, 299, 303, 311, 329, 338, 351, 355, 364, 504, 516, 527, 539, 560, 570, 570, 579, 603, 604, 611, 624, 626, 642, 642, 661, 672, 675, 703, 731, 745, 746, 765, 778], "ζ = 1/2": [119, 119, 140, 140, 153, 153, 158, 158, 173, 173, 182, 182, 199, 200, 225, 225, 249, 249, 271, 272, 278, 278, 292, 293, 321, 322, 353, 353, 361, 361, 514, 515, 552, 552, 554, 554, 576, 576, 604, 604, 618, 618, 641, 641, 656, 656, 698, 698, 723, 723, 731, 731, 766, 766]}, "(ζ, ζ, 0)": {"ζ = 0": [0, 0, 0, 67, 116, 116, 146, 146, 174, 185, 190, 192, 225, 231, 231, 240, 264, 267, 271, 275, 275, 296, 313, 315, 326, 330, 331, 341, 345, 361, 492, 497, 530, 533, 558, 577, 581, 581, 588, 603, 603, 609, 615, 631, 632, 662, 675, 679, 692, 711, 752, 755, 774, 779], "ζ = 1/4*": [68, 90, 108, 138, 149, 150, 156, 161, 161, 174, 189, 195, 200, 223, 232, 235, 242, 246, 250, 278, 287, 288, 296, 305, 305, 338, 340, 346, 364, 366, 502, 526, 534, 537, 554, 569, 577, 581, 586, 607, 609, 617, 620, 629, 647, 665, 680, 683, 700, 719, 740, 744, 761, 790], "ζ = 1/2": [100, 100, 115, 115, 132, 132, 165, 165, 184, 184, 196, 196, 214, 214, 226, 226, 249, 249, 260, 260, 260, 260, 294, 294, 341, 341, 351, 351, 359, 359, 504, 504, 537, 537, 564, 564, 586, 586, 588, 588, 607, 607, 609, 609, 621, 621, 680, 680, 715, 715, 747, 747, 776, 776]}, "(0, 0, ζ)": {"ζ = 0": [0, 0, 0, 67, 116, 116, 146, 146, 174, 185, 185, 190, 225, 225, 231, 240, 267, 268, 271, 275, 275, 296, 313, 313, 326, 326, 330, 331, 341, 361, 492, 492, 530, 530, 577, 581, 581, 587, 603, 603, 609, 609, 609, 631, 642, 662, 675, 679, 679, 692, 752, 755, 774, 779], "ζ = 1/4*": [33, 33, 70, 88, 97, 97, 155, 155, 168, 175, 187, 188, 215, 223, 223, 254, 257, 264, 264, 276, 276, 290, 312, 312, 328, 328, 334, 340, 343, 364, 493, 493, 530, 530, 578, 578, 579, 586, 603, 603, 612, 613, 613, 623, 657, 670, 677, 678, 678, 693, 753, 756, 774, 778], "ζ = 1/2": [63, 63, 69, 69, 129, 129, 134, 134, 161, 161, 192, 192, 219, 219, 229, 229, 262, 262, 275, 275, 277, 277, 311, 311, 330, 330, 337, 337, 360, 360, 494, 494, 530, 530, 575, 575, 582, 582, 603, 603, 616, 616, 617, 617, 671, 671, 677, 677, 689, 689, 755, 755, 776, 776]}}, "density_of_states": {"bin_width_cm-1": 40, "percent_of_modes": [0, 1, 4, 8, 9, 8, 9, 6, 7, 3, 0, 0, 3, 6, 8, 10, 6, 3, 6, 3]}, "mean_frequency_cm-1": 409, "mean_frequency_by_element_cm-1": {"Mn": 328, "Pt": 204, "Sn": 214, "O": 489}, "debye_temperature_of_the_mean_frequency_K": 784, "widest_gap_cm-1": 113, "branch_groups": [{"branches": 30, "range_cm-1": [0, 379], "kinetic_energy_percent": {"O": 45, "Sn": 19, "Pt": 19, "Mn": 18}}, {"branches": 24, "range_cm-1": [492, 790], "kinetic_energy_percent": {"O": 94}}], "zero_point_energy_meV_per_atom": 76.0, "vibrational_free_energy_meV_per_atom": {"50 K": 76, "100 K": 75, "200 K": 68, "298 K": 54, "600 K": -22, "1000 K": -177}, "vibrational_entropy_J_per_K_mol_atoms": {"50 K": 0.7, "100 K": 3.4, "200 K": 10.3, "298 K": 16.5, "600 K": 30.9, "1000 K": 42.9}, "isochoric_heat_capacity_J_per_K_mol_atoms": {"50 K": 1.9, "100 K": 6.5, "200 K": 13.5, "298 K": 17.8, "600 K": 22.6, "1000 K": 24.1}, "isochoric_specific_heat_at_298_K_J_per_g_K": 0.345, "mean_on_site_force_constant_N_per_m": {"Mn": 399, "Pt": 665, "Sn": 429, "O": 264}, "rms_displacement_along_one_axis_at_298_K_Å": {"Mn": 0.052, "Pt": 0.046, "Sn": 0.053, "O": 0.076}, "rms_displacement_along_one_axis_at_0_K_Å": {"Mn": 0.033, "Pt": 0.024, "Sn": 0.029, "O": 0.054}, "rms_displacement_by_axis_at_298_K_Å": {"Mn": {"c": 0.047, "perpendicular to c": 0.054}, "Pt": {"c": 0.042, "perpendicular to c": 0.047}, "Sn": {"c": 0.047, "perpendicular to c": 0.056}, "O": {"c": 0.059, "perpendicular to c": 0.084}}}, "ground_state": {"method": "r²SCAN+U", "program": "dft", "energy_above_hull_meV_per_atom": 44, "magnetic_order": "antiferromagnetic"}, "notes_on_the_results": {"notes": ["The optical frequencies at Γ are without the shift of the longitudinal modes, which takes none above the highest.", "The zone's boundary is listed only where a wave doubles the cell. The softest mode there has 41% of its kinetic energy on Pt, 28% on Sn, 20% on O and 11% on Mn, and moves the atoms mostly perpendicular to c.", "The forces are those of its calculated antiferromagnetic order at 0 K."]}, "run_times": {"this_property": ["r²SCAN+U single point, 244 runs (spin-polarised): from 58 s (36 atoms, 160 k-points) to 6.0 min (72 atoms, 80 k-points) on 16 vCPUs, summing to 9.8 h.", "PBEsol+U single point, 6 runs (36 atoms, 24 k-points, spin-polarised): 41 to 64 s each on 4 vCPUs (AMD EPYC), summing to 5.7 min.", "PBEsol+U single point, 2 runs (36 atoms, 96 k-points, spin-polarised): 31 to 42 s each on 16 vCPUs (AMD EPYC).", "PBEsol+U search for the lowest filling of the orbitals (36 atoms, 8 k-points, spin-polarised, light settings): 42 s on 4 vCPUs (AMD EPYC).", "PBEsol+U relaxation (36 atoms, 60 k-points, spin-polarised, 9 steps): 98 s on 16 vCPUs (AMD EPYC).", "PBEsol+U single point with band energies, 3 runs (36 atoms, 96 k-points, spin-polarised): from 51 s (bands at 27 k-points) to 2.1 min (bands at 130 k-points) on 16 vCPUs (AMD EPYC), summing to 3.8 min.", "PBEsol+U DFPT permittivity and Born charges with their ground state (36 atoms, 96 k-points, further k-points of its own for the field's response, spin-polarised): 4.6 min on 16 vCPUs (AMD EPYC).", "phonopy, phonon spectrum and thermal properties from given force constants (18 atoms): 5 s on 4 vCPUs (AMD EPYC).", "phonopy, phonon density of states from given force constants (18 atoms): 3 s on 4 vCPUs (AMD EPYC).", "phonopy, phonon dispersion from given force constants (18 atoms): 2 s on 4 vCPUs (AMD EPYC).", "Together these used 160 vCPU-hours."]}}